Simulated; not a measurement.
{"formula": "Na5USe5", "space_group": "C2/m", "property": "band gap", "method": {"name": "HSE06, without phonons or spin–orbit coupling", "program": "dft", "known_error": "We have no test on such magnets, and in our tests on four magnetic dioxides of actinides HSE06 missed the measured gap by 0.3 eV on average."}, "notes": ["Whether the gap is direct is judged in the zone of the magnetic cell, which is twice as large as the crystal's primitive cell and folds its bands.", "Spin–orbit coupling, which is left out, splits a partly filled f shell, and may change this gap markedly.", "The remaining notes are on the crystal's structure and ground state.", "A partly filled 5f shell has several states in r²SCAN, and a calculation can end in one that is up to 0.1 eV per atom above the lowest, with another gap and another ranking of the magnetic orders.", "The ground state's moments on uranium are the spins alone, without the orbital moments that spin–orbit coupling brings. The real moments on uranium, and their order, may be quite different, or they may vanish.", "r²SCAN puts the filled 5f levels of uranium too high and the empty ones too low, so the real gap may be much wider than r²SCAN's.", "r²SCAN+rVV10 can choose the wrong magnetic order, or give one to a crystal that really has none."], "caution": "The crystal's structure or ground state is in some doubt; see the notes after the results.", "values": {"band_gap_eV": 2.03, "gap_type": "indirect, but nearly direct", "least_direct_gap_eV": 2.04, "band_gap_with_spin_orbit_eV": null}, "structure": {"cell": {"a": 13.606, "b": 5.685, "c": 8.162, "beta": 108.36}, "sites": [["Na", "2a", 0, 0, 0], ["Na", "4i", 0.3086, 0, 0.1747], ["Na", "4i", 0.3181, 0, 0.6423], ["U", "2c", 0, 0, 0.5], ["Se", "2d", 0, 0.5, 0.5], ["Se", "4i", 0.1442, 0, 0.3312], ["Se", "4i", 0.1542, 0, 0.8146]], "relaxed_in": "r²SCAN+rVV10", "starting_structure": "a calculated one from the Open Quantum Materials Database"}, "ground_state": {"method": "r²SCAN+rVV10", "program": "dft", "energy_above_hull_meV_per_atom": 30, "band_gap_eV": 1.29, "band_gap_with_spin_orbit_eV": 1.06, "magnetic_order": "antiferromagnetic"}, "notes_on_the_results": {"notes": ["HSE06 with spin–orbit coupling isn't set up here for magnets. The change that the coupling makes in r²SCAN+rVV10 would leave a gap of 1.80 eV, but what it does to this partly filled shell there needn't hold in HSE06.", "The remaining notes are on the crystal's structure and ground state.", "The ground state's band edges weren't searched for again with spin–orbit coupling, so its gap with that may be too wide."]}, "run_times": {"this_property": ["HSE06 single point with band energies, 2 runs (22 atoms, 18 k-points, bands at 9 k-points, spin-polarised): 15 to 17 min each on 32 vCPUs (Intel Xeon).", "PBEsol+U single point, 2 runs (22 atoms, 8 k-points, spin-polarised): 50 s to 3.2 min each on 4 vCPUs (Intel Xeon).", "PBEsol+U single point (22 atoms, 8 k-points, spin-polarised): 56 s on 16 vCPUs (AMD EPYC).", "PBEsol+U search for the lowest filling of the orbitals (22 atoms, 8 k-points, spin-polarised, light settings): 5.3 min on 4 vCPUs (Intel Xeon).", "Together these used 18 vCPU-hours."]}}